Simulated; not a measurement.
{"formula": "Sr3PaV2O9", "space_group": "P1", "property": "band gap", "method": {"name": "HSE06, without phonons or spin–orbit coupling, but for the values that name the coupling", "program": "dft", "known_error": "In our tests on seven magnetic oxides of Ti or V, HSE06's gap was 0.9 to 2.2 eV wider than the measured one."}, "notes": ["The least direct gap is taken within one spin.", "HSE06 can hold up moments and open a false gap in a compound that is really a metal, as many with one d electron or a mixed valence are.", "That is with the moments along c, and is only an estimate, since a magnet's band edges may be other states in the two methods.", "Coordinates of k are in the reciprocal axes of the conventional cell.", "The remaining notes are on the crystal's structure and ground state.", "Few compounds of Pa have been made, so a missing competing phase is likelier than usual.", "r²SCAN+U can choose the wrong magnetic order, or give one to a crystal that really has none.", "With a U, an order of the d orbitals can distort a crystal far more than it really does."], "values": {"band_gap_eV": 1.83, "gap_type": "indirect", "valence_top_at": "zone-boundary point k = (0.5, 0.5, 0.5)", "conduction_bottom_at": "zone-boundary point k = (0.5, 0, 0.5)", "least_direct_gap_eV": 1.87, "least_direct_gap_at": "zone-boundary point k = (0.5, 0, 0.5)", "band_gap_with_spin_orbit_eV": 1.83, "sizes_of_the_largest_moments_within_atomic_spheres_μB": {"V": 1.46}}, "structure": {"cell": {"a": 5.641, "b": 7.089, "c": 9.883, "alpha": 89.13, "beta": 89.97, "gamma": 89.87}, "sites": [["Sr", "1a", 0, 0, 0], ["Sr", "1a", 0.0018, 0.6939, 0.6642], ["Sr", "1a", 0.4866, 0.6972, 0.1606], ["Sr", "1a", 0.4936, 0.9989, 0.5], ["Sr", "1a", 0.5037, 0.303, 0.8371], ["Sr", "1a", 0.9957, 0.3009, 0.3367], ["Pa", "1a", 0.498, 0.4981, 0.4995], ["Pa", "1a", 0.9957, 0.4993, 0.9997], ["V", "1a", 0.4977, 0.1507, 0.1677], ["V", "1a", 0.498, 0.8508, 0.8308], ["V", "1a", 0.9927, 0.8479, 0.3316], ["V", "1a", 0.9959, 0.1493, 0.6678], ["O", "1a", 0.0014, 0.3124, 0.8304], ["O", "1a", 0.007, 0.9962, 0.5013], ["O", "1a", 0.1944, 0.3483, 0.5772], ["O", "1a", 0.2151, 0.7055, 0.9006], ["O", "1a", 0.2188, 0.0165, 0.238], ["O", "1a", 0.2757, 0.7032, 0.3943], ["O", "1a", 0.2927, 0.0102, 0.7439], ["O", "1a", 0.2988, 0.3536, 0.0752], ["O", "1a", 0.4965, 0.3096, 0.3308], ["O", "1a", 0.5006, 0.6868, 0.6677], ["O", "1a", 0.5066, 0.9969, 0.0005], ["O", "1a", 0.6867, 0.6483, 0.9189], ["O", "1a", 0.7086, 0.2913, 0.6012], ["O", "1a", 0.7298, 0.9693, 0.2698], ["O", "1a", 0.7812, 0.2912, 0.1031], ["O", "1a", 0.7839, 0.9755, 0.7655], ["O", "1a", 0.8056, 0.6462, 0.4253], ["O", "1a", 0.9908, 0.6863, 0.1687]], "relaxed_in": "r²SCAN+U (U = 1 eV on V)", "starting_structure": "a calculated one from the Alexandria database"}, "ground_state": {"method": "r²SCAN+U", "program": "dft", "energy_above_hull_meV_per_atom": 25, "band_gap_eV": 0.73, "band_gap_with_spin_orbit_eV": 0.73, "magnetic_order": "ferromagnetic"}, "notes_on_the_results": {"notes": ["Both edges belong to the majority spin.", "Spin–orbit coupling doesn't change the gap in r²SCAN+U on this structure, and so is taken not to change HSE06's.", "The remaining notes are on the crystal's structure and ground state.", "The crystal's relaxation began in space group P-3m1 with 15 atoms in the primitive cell, and didn't keep that symmetry."]}, "run_times": {"this_property": ["HSE06 single point with band energies (30 atoms, 18 k-points, bands at 8 k-points, spin-polarised): 20 min on 16 vCPUs (Intel Xeon)."]}}